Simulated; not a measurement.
{"formula": "HfMn2", "space_group": "P6_3/mmc", "property": "a structure, formation energy and energy above competing phases from up to four learned potentials", "method": {"name": "a look by learned potentials, starting from the crystal as relaxed in r²SCAN", "program": "UPET 0.3.1; MACE 0.3.16; ASE 3.30", "run_in": "the learned potential PET-OMATPES", "as_run": ["Learned potentials relaxed the crystal again, with its symmetry kept, so the structure and all values here come from their relaxations and not from DFT's. They give no moments and no gap. This is PET-OMATPES's structure."], "in_general": "Up to four learned potentials, and not DFT, relax the crystal, its elements and its likeliest competing phases: PET-MAD 1.6 and PET-OMATPES, which learned r²SCAN, and PET-OMat and MACE-MPA-0, which learned PBE. The first that suits it gives the values. None has dispersion or tells magnetic orders apart. For nine in ten dense, nonmagnetic crystals, volume was within 1% of r²SCAN's, and energy above competing phases within 25 meV per atom. ASE relaxes each structure, and our own scripts compare their energies. A gas is taken as a solid, with a fixed correction to r²SCAN's gas in the potentials that learned that functional.", "caveats": ["In our tests against r²SCAN, PET-OMATPES's formation energies were typically 0.05 eV too low for each Mn (with a scatter of 0.07)."]}, "notes": ["potential | learned from | space group | volume (Å³ per atom) | formation energy (eV per atom) | height above the lowest mixture (meV per atom) | height above the formula's lowest other listed structure (meV per atom)", "In our tests against r²SCAN, PET-OMATPES's formation energies were typically 0.05 eV too low for each Mn (with a scatter of 0.07).", "Fixed settings of the potentials' relaxations of a crystal and its competing phases, unless a run says otherwise: BFGS moves the atoms and the cell together, in steps of up to 0.15 Å, until the forces are under 0.003 eV/Å or ten energies in a row lie within 0.04 meV per atom. It stops after 300 steps, or fewer in a cell of over 20 atoms, and has then settled only if its energy moved by under 2 meV per atom in the last fifth of those steps."], "structure": {"cell": {"a": 5.154, "c": 8.262}, "sites": [["Hf", "4f", "1/3", "2/3", 0.0681], ["Mn", "2a", 0, 0, 0], ["Mn", "6h", 0.8289, 0.6578, 0.25]], "relaxed_in": "r²SCAN", "starting_structure": "a measured one from the Crystallography Open Database"}, "values": {"volume_in_a_learned_potential_at_its_own_relaxed_structure_in_Å³_per_atom": 14.16, "formation_energy_in_a_learned_potential_at_its_own_relaxed_structures_in_eV_per_atom": -0.154, "energy_above_competing_phases_in_a_learned_potential_at_its_own_relaxed_structures_in_meV_per_atom": 14}, "notes_on_the_results": {"notes": ["Learned potentials relaxed the crystal again, with its symmetry kept, so the structure and all values here come from their relaxations and not from DFT's. They give no moments and no gap. This is PET-OMATPES's structure.", "Relaxed HfMn₂: space group P6_3/mmc, 12 atoms in the primitive cell, 14.16 Å³ per atom, 11.28 g/cm³", "{\"group\": \"P6_3/mmc\", \"cell\": {\"a\": 4.873, \"c\": 8.261}, \"sites\": [[\"Hf\", \"4f\", \"1/3\", \"2/3\", 0.067], [\"Mn\", \"2a\", 0, 0, 0], [\"Mn\", \"6h\", 0.8292, 0.6584, 0.25]]}", "Neighbours: Hf has 12 Mn (9 at 2.87 and 3 at 2.96 Å) and 4 Hf at 3.02 Å. Mn1 has 6 Mn at 2.52 Å and 6 Hf at 2.87 Å [icosahedron]. Mn2 has 6 Mn (2 at 2.38, 2 at 2.50 and 2 at 2.52 Å) and 6 Hf (4 at 2.87 and 2 at 2.96 Å) [icosahedron].", "PET-OMATPES | r²SCAN | P6_3/mmc | 14.16 | −0.154 | −18 | 14", "PET-OMat | PBE | P6_3/mmc | 14.02 | −0.260 | −104 | −4", "MACE-MPA-0 | PBE | P6_3/mmc | 14.20 | −0.256 | −94 | 4", "Each potential's energies are on its own scale. It relaxed the elements too, and the listed phases that were likeliest to compete: 5 compounds of other formulas and one other structure of this formula. In PET-OMATPES the energy above these competing phases is 14 meV per atom, which is the height above the lowest other listed structure.", "PET-MAD is left out, since it learned from calculations without spin. Given the above, the following numbers count as no result, and can be far off. PET-MAD gave a volume of 13.76 Å³ per atom, a formation energy of −0.265 eV per atom, a height of −105 meV per atom above the lowest mixture and a height of −7 meV per atom above the formula's lowest other listed structure.", "In PET-OMATPES and MACE-MPA-0, the lowest mixture is 57% Hf₆Mn₂₃ (structure by analogy, space group Fm-3m) and 43% HfMn (from the Materials Project, space group Fd-3m), by atoms. In PET-OMat and PET-MAD, it is 60% Hf₅Mn₇ (structure by analogy, space group P-3m1) and 40% Hf₆Mn₂₃ (structure by analogy, space group Fm-3m), by atoms. In each potential, the formula's lowest other listed structure is HfMn₂ (from the Materials Project, space group P6_3/mmc).", "Relaxing the crystal took 15 steps in PET-OMATPES (from PET-OMat's result), 11 steps in PET-OMat and 11 steps in MACE-MPA-0."]}, "run_times": {"this_calculation": ["The learned potentials MACE-MPA-0, PET-MAD, PET-OMat and PET-OMATPES, relaxation in each, 11 runs: from 17 s (12 atoms) to 31 s (2 atoms) on 4 vCPUs, summing to 4.7 min."]}}